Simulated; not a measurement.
{"formula": "Ca2ScRuO6", "space_group": "P2_1/c", "property": "refractive index and optical absorption", "method": {"name": "r²SCAN by independent particles, moved to HSE06's gap, without excitons, local fields, phonons or spin–orbit coupling", "program": "dft", "known_error": "We have no test on magnets, and in our tests on 54 other crystals with direct gaps over 1.2 eV, it missed the refractive index measured below the gap by 3% on average."}, "notes": ["The onsets share the error of HSE06's gap. In our one test on a magnet of a 4d or 5d metal HSE06's gap was about 2 eV wider than the measured one, and in 44 magnetic insulators of 3d metals it missed by 0.7 eV on average.", "Coordinates of k are in the reciprocal axes of the conventional cell.", "The remaining notes are on the crystal's structure and ground state.", "r²SCAN can choose the wrong magnetic order, or give one to a crystal that really has none."], "caution": "Some of these results are doubtful; see the notes after them.", "structure": {"cell": {"a": 5.436, "b": 5.6, "c": 9.466, "beta": 124.83}, "sites": [["Ca", "4e", 0.2629, 0.0534, 0.7497], ["Sc", "2a", 0, 0, 0], ["Ru", "2d", 0.5, 0, 0.5], ["O", "4e", 0.1656, 0.0298, 0.2589], ["O", "4e", 0.2586, 0.6962, 0.0476], ["O", "4e", 0.358, 0.2127, 0.0504]], "relaxed_in": "r²SCAN", "starting_structure": "a calculated one from the Alexandria database"}, "values": {"refractive_index_at_long_wavelengths": 2.31, "electronic_permittivity": 5.32, "refractive_index_at_589_nm": 2.48, "refractive_index_at_589_nm_by_polarisation": {"at 20° from a": 2.44, "along b": 2.48, "at 15° from c": 2.52}, "birefringence_at_long_wavelengths": 0.039, "birefringence_at_589_nm": 0.08, "abbe_number": null, "onset_of_direct_absorption_at_1_per_μm_eV": 2.78, "onset_above_band_gap_eV": 0.53, "onset_of_direct_absorption_at_10_per_μm_eV": 2.94, "direct_absorption_at_589_nm_per_μm": 0, "efficiency_of_an_ideal_solar_cell_0.5_μm_thick_by_direct_absorption_percent": 7.0}, "ground_state": {"method": "r²SCAN", "program": "dft", "energy_above_hull_meV_per_atom": 0, "magnetic_order": "antiferromagnetic"}, "notes_on_the_results": {"notes": ["Every transition is moved up by 1.26 eV, which makes the least direct gap 2.47 eV, as in HSE06. The band gap in HSE06 is 2.25 eV, and without phonons nothing is absorbed between the two.", "The transition across r²SCAN's least direct gap, at the zone-boundary point k = (0, 0, 0.5), is weak: its Kane energy 2|p|²/m is 0.01 eV, as a mean over polarisations. The first transition at that point whose mean Kane energy is 1 eV or more lies 1.04 eV higher.", "Direct absorption that is under 1 per μm, but can still matter in a thick piece, begins at the least direct gap of 2.47 eV.", "Some polarisation reaches 1 per μm at 2.76 eV, and at 2.85 eV all of them do, a spread of 0.09 eV. The first polarisation lies along c and the last at 19° from a, 74° apart.", "Up to 9 eV, the mean ε₂, smoothed, has peaks of 5.3 at 3.1 eV, 7.2 at 4.3 eV, 4.4 at 6.9 eV and 6.3 at 8.0 eV.", "The mean index rises by 0.2209 from 656 to 486 nm, for an Abbe number of 6.7, which doesn't count, since the crystal absorbs at or near those wavelengths.", "Sunlight (AM1.5G) offers 9.8 mA/cm² above the band gap of 2.25 eV, of which a film 500 nm thick on a mirror, with no reflection at its front, absorbs 4.0 by direct transitions. With only the radiative loss of a perfect absorber with that gap, a film's efficiency would be 7.0%. That is as uncertain as the absorption near the edge.", "The shift exceeds the gap that it corrects, so the strength of the absorption near the edge is uncertain. Where that absorption is strong, the index is uncertain too, even at long wavelengths. In a magnet one shift for all transitions is crude, and those within an ion's own shell, which colour many such crystals, are missing.", "The remaining notes are on the crystal's structure and ground state.", "Without a U, the gap in r²SCAN of a compound with moments on an open d shell can be several times too narrow.", "The ground state leaves out spin–orbit coupling, which is strong on Ru, and can change or remove the moments, and with them the order and any gap."]}, "run_times": {"this_property": ["HSE06 single point with band energies (20 atoms, 36 k-points, bands at 7 k-points, spin-polarised): 63 s on 16 vCPUs (AMD EPYC).", "r²SCAN single point with independent-particle optics, 2 runs (20 atoms, 168 k-points, spin-polarised): 53 s (1 k-point for the optics, 66 empty bands) and 18 min (95 empty bands) on 16 vCPUs (AMD EPYC).", "Together these used 5.4 vCPU-hours."]}}